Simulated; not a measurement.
{"formula": "K5CuAs2", "space_group": "P6_3/mmc", "property": "refractive index and optical absorption", "method": {"name": "r²SCAN+rVV10 by independent particles, moved to HSE06's gap, without excitons, local fields, phonons or spin–orbit coupling", "program": "dft", "known_error": "In our tests on 54 crystals with direct gaps over 1.2 eV, it missed the refractive index measured below the gap by 3% on average, while Abbe numbers were about a quarter too high, and absorption near the edge was often only half the measured."}, "notes": ["The onsets share the error of HSE06's gap. In our tests on 80 compounds of Cu or Ag, HSE06 missed the measured gap by 0.35 eV on average, and was usually too narrow."], "caution": "The crystal's structure or ground state is in some doubt; see the notes after the results.", "structure": {"cell": {"a": 5.686, "c": 18.625}, "sites": [["K", "2c", "1/3", "2/3", 0.25], ["K", "4e", 0, 0, 0.1472], ["K", "4f", "1/3", "2/3", 0.05], ["Cu", "2d", "1/3", "2/3", 0.75], ["As", "4f", "1/3", "2/3", 0.6266]], "relaxed_in": "r²SCAN+rVV10", "starting_structure": "a calculated one from the Materials Project"}, "values": {"refractive_index_at_long_wavelengths": 2.41, "electronic_permittivity": 5.81, "refractive_index_at_589_nm": 3.13, "refractive_index_at_589_nm_by_polarisation": {"across c": 2.7, "along c": 3.86}, "birefringence_at_long_wavelengths": 0.481, "birefringence_at_589_nm": 1.164, "abbe_number": null, "onset_of_direct_absorption_at_1_per_μm_eV": 1.65, "onset_above_band_gap_eV": 0.65, "onset_of_direct_absorption_at_10_per_μm_eV": 2.19, "direct_absorption_at_589_nm_per_μm": 7.9, "efficiency_of_an_ideal_solar_cell_0.5_μm_thick_by_direct_absorption_percent": 18.4}, "ground_state": {"method": "r²SCAN+rVV10", "program": "dft", "energy_above_hull_meV_per_atom": 0, "magnetic_order": "none"}, "notes_on_the_results": {"notes": ["Every transition is moved up by 0.37 eV, which makes the least direct gap 1.05 eV, as in HSE06. The band gap in HSE06 is 1.00 eV, and without phonons nothing is absorbed between the two.", "The transition across r²SCAN+rVV10's least direct gap, at Γ, is forbidden or nearly so: its Kane energy 2|p|²/m is under 0.01 eV. The first transition at that point whose mean Kane energy is 1 eV or more lies 0.85 eV higher.", "Direct absorption that is under 1 per μm, but can still matter in a thick piece, begins at the least direct gap of 1.05 eV.", "The polarisations' onsets lie close together: their spread, from where one reaches 1 per μm to where all do, is 0.04 eV.", "Up to 8 eV, the mean ε₂, smoothed, has 5 peaks, of which the lowest in energy and the most prominent are 6.8 at 2.4 eV, 6.4 at 2.9 eV, 6.2 at 3.4 eV and 7.4 at 4.4 eV.", "Light of 589 nm lies above the direct gap, so the index there is the real part of a complex one, which we haven't tested and which can change fast with the wavelength. The mean index doesn't rise from 656 nm to 486, where it is 2.99 and 2.61, so it has no Abbe number.", "Sunlight (AM1.5G) offers 48.4 mA/cm² above the band gap of 1.00 eV, of which a film 500 nm thick on a mirror, with no reflection at its front, absorbs 28.9 by direct transitions. With only the radiative loss of a perfect absorber with that gap, a film's efficiency would be 18.4%.", "The remaining notes are on the crystal's structure and ground state.", "At its size, the gap in r²SCAN+rVV10 is typically 20 to 40% too narrow, by our tests, and can be under half the real one."]}, "run_times": {"this_property": ["HSE06 single point with band energies (16 atoms, 50 k-points, bands at 4 k-points): 27 s on 32 vCPUs (AMD EPYC).", "r²SCAN+rVV10 single point with independent-particle optics, 2 runs (16 atoms, 72 k-points): 35 s (1 k-point for the optics, 27 empty bands) and 12 min (90 empty bands) on 4 vCPUs (AMD EPYC).", "Together these used 66 vCPU-minutes."]}}